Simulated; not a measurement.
{"formula": "Ca2Ir5B4", "space_group": "Fmmm", "property": "Bader charges", "method": {"name": "r²SCAN, with Bader's analysis of the density", "program": "our DFT code", "known_error": "In our tests on over 100 crystals, our DFT code's and VASP's mean charges of an element differed by 0.01 e in the median, and by about 0.3 e at most, in perchlorates, where our DFT code's match a calculation with all the electrons."}, "notes": ["Sites are numbered by element in the order of the structure's list, and are given only where an element's atoms differ by 0.05 e or more.", "A Bader charge is not an oxidation state: in a salt it's usually smaller, and in an alloy it also counts how the atoms share the space.", "Our own script averages the atoms' charges, and gives any maximum of the density on a bond between two like atoms of a non-metal or metalloid to those atoms.", "Electrons between the atoms, as in an electride, count as an atom's unless the density has a maximum there.", "The values leave out spin–orbit coupling."], "structure": {"cell": {"a": 5.499, "b": 9.816, "c": 11.273}, "sites": [["Ca", "8i", 0, 0, 0.3597], ["Ir", "4a", 0, 0, 0], ["Ir", "8e", 0.25, 0.25, 0], ["Ir", "8f", 0.25, 0.25, 0.25], ["B", "16m", 0, 0.1586, 0.1319]], "relaxed_in": "r²SCAN", "starting_structure": "a calculated one, made by putting other elements into a structure from the Materials Project or the Crystallography Open Database and relaxing it with the learned potential PET-OMat"}, "values": {"mean_charges_e": {"Ca": 1.44, "Ir": -0.63, "B": 0.07}, "charges_of_unlike_sites_e": {"Ir1": -0.75, "Ir2": -0.45, "Ir3": -0.76}, "mean_basin_volumes_Å3": {"Ca": 12.5, "Ir": 19.0, "B": 8.0}}, "ground_state": {"method": "r²SCAN", "program": "our DFT code", "energy_above_hull_meV_per_atom": 10, "magnetic_order": "none"}, "run_times": {"this_property": ["Our DFT code, r²SCAN single point with Bader charges (11 atoms, 9×9×9 k-mesh): 14 s on 16 vCPUs (AMD EPYC)."]}}